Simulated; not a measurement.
{"formula": "Mg5Rh2Pd", "space_group": "Pbam", "property": "relaxed structure and formation energy", "method": {"name": "r²SCAN", "program": "dft", "known_error": "On alloys and other crystals with few anions or none in our tests, it missed measured formation enthalpies by 0.05 eV per atom and volumes by 1.5% on average. Its competing phases and elements may have used any of our builds. Put on one zero, their energies agreed within 0.13 meV per atom in nine of ten, but about one magnetic run in fifty ended in another state."}, "notes": ["A learned potential took the relaxation's first steps, and DFT finished it. No distortion of lower symmetry was looked for, except any that an order of spins or orbitals brings, so the crystal may be unstable against one.", "The hull is built from a list of measured and predicted phases of these elements, in the same method. Most of those were relaxed by a learned potential and then loosely by DFT, which in a few left the potential's cell as it was.", "In our tests the cohesive energies of 22 transition metals missed by 0.4 eV per atom on average, and a compound carries its elements' errors in proportion.", "The states at the Fermi level are averaged over about 0.1 eV.", "A label such as Mg1 counts that element's sites, in the structure's order.", "The formation energy is relative to hcp Mg, fcc Rh and fcc Pd (ferromagnetic in r²SCAN, unlike the real metal; the moments lower that metal by about 10 meV per Pd atom).", "Our list of phases has no other structure of this formula, so none was compared."], "values": {"formation_energy_eV_per_atom": -0.46, "energy_above_hull_meV_per_atom": 43, "cohesive_energy_eV_per_atom": 3.4, "band_gap_eV": 0.0, "states_at_fermi_level_per_eV_per_atom": 0.47, "unenhanced_sommerfeld_coefficient_mJ_per_K2_per_mol_of_atoms": 1.1, "density_g_per_cm3": 5.54, "volume_Å3_per_atom": 16.26, "magnetic_order": "none", "dimensions_of_bonding": 3, "is_polar": false, "nearest_neighbours_Å": {"Mg–Pd": 2.61, "Mg–Rh": 2.72}, "neighbours": {"Mg1": "2 Pd at 2.77 Å, 4 Rh at 2.79 Å and 6 Mg (2 at 2.93 and 4 at 3.06 Å)", "Mg2": "1 Pd at 2.61 Å, 4 Rh (2 at 2.72 and 2 at 3.01 Å) and 7 Mg at 2.79 to 3.03 Å", "Mg3": "2 Pd at 2.65 Å, 4 Rh at 2.73 to 2.83 Å and 7 Mg at 3.00 to 3.06 Å", "Rh": "10 Mg at 2.72 to 3.01 Å", "Pd": "8 Mg (2 at 2.61, 4 at 2.65 and 2 at 2.77 Å) [cube]"}, "shortest_distances_of_other_pairs_Å": {"Rh–Pd": 3.22, "Rh–Rh": 3.47}, "lowest_mixture_of_other_formulas": [{"formula": "Mg2Rh", "space_group": "I4/mmm", "share_of_atoms": 0.625, "formation_energy_eV_per_atom": -0.429, "structure_is_from": "the Materials Project"}, {"formula": "Mg3RhPd2", "space_group": "Cmmm", "share_of_atoms": 0.25, "formation_energy_eV_per_atom": -0.676, "structure_is_by_analogy": true}, {"formula": "Mg2Pd", "space_group": "Fd-3m", "share_of_atoms": 0.125, "formation_energy_eV_per_atom": -0.528, "structure_is_from": "the Materials Project"}], "energy_above_that_mixture_meV_per_atom": 43}, "structure": {"cell": {"a": 5.532, "b": 10.784, "c": 4.362}, "sites": [["Mg", "2a", 0, 0, 0], ["Mg", "4g", 0.1138, 0.2651, 0], ["Mg", "4h", 0.174, 0.608, 0.5], ["Rh", "4h", 0.1647, 0.8632, 0.5], ["Pd", "2c", 0, 0.5, 0]], "relaxed_in": "r²SCAN", "before_relaxation": {"source": "a calculated one from the Alexandria database", "space_group": "Pbam", "cell": {"a": 5.577, "b": 10.883, "c": 4.387}, "sites": [["Mg", "2a", 0, 0, 0], ["Mg", "4g", 0.1108, 0.2648, 0], ["Mg", "4h", 0.1746, 0.6086, 0.5], ["Rh", "4h", 0.1658, 0.8633, 0.5], ["Pd", "2c", 0, 0.5, 0]]}}, "notes_on_the_results": {"notes": ["No lower state came from starting with parallel or opposed spins."]}, "run_times": {"relaxation_and_ground_state": ["The learned potential PET-MAD, first guess at the structure, which DFT may not use (16 atoms): 10 s on 4 vCPUs (AMD EPYC).", "r²SCAN single point, 3 runs (16 atoms): from 17 s (144 k-points, light settings) to 21 s (40 k-points, spin-polarised) on 4 vCPUs (Intel Xeon), summing to 56 s.", "r²SCAN single point, 9 runs: from 8 s (16 atoms, 140 k-points, spin-polarised, light settings) to 38 s (32 atoms, 72 k-points, spin-polarised, light settings) on 16 vCPUs (AMD EPYC), summing to 2.4 min.", "r²SCAN relaxation, 2 runs (16 atoms, 5 steps): 13 s (168 k-points) and 19 s (378 k-points) on 16 vCPUs (AMD EPYC).", "r²SCAN single point with band energies (16 atoms, 180 k-points, bands at 177 k-points): 16 s on 16 vCPUs (AMD EPYC).", "Together these used 56 vCPU-minutes."]}}